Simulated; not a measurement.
{"fragment": "cyclo[C(CH2CH3)CH2CH2CHCH]", "formula": "C7H11", "face": "CoSi₂(111)", "about": "Part of a network of reactions for the thermal atomic layer deposition of CoSi2 on itself. The slab was cut from the crystal at rev-vdW-DF2's lattice (a = 5.349 Å), and is 10.7 Å thick, with its lowest 50% of atoms held and Si outermost. In rev-vdW-DF2 it had the lowest surface energy of 18 endings of 9 low-index faces that aren't polar, each in its smallest cell, at chemical potentials midway between those of the film's equilibria with its two neighbouring solids. In rev-vdW-DF2's tests of this slab with Cl, CO and an adatom, a finer k-mesh than the energies' moved an energy of adsorption by up to 0.02 eV (1.6%), a wider cell (where the site was the same) by 0.01 eV (1.2%), and more held layers by 0.09 eV (7.5%), where the percentages are of those energies' mean size.", "method": "Plane-wave PAW DFT. rev-vdW-DF2 made the structures and vibrations, from starts that learned potentials proposed, and r²SCAN+rVV10, optB88-vdW and RPBE are single points on those structures. optB88-vdW is close kin to rev-vdW-DF2, so their agreement shows little, and RPBE has no dispersion, so it binds large fragments too weakly. A star marks what is adsorbed. Each fragment is alone in its cell on a clean face, where a film that grows is crowded and rough. Energies are electronic, with no zero-point energy unless they say so. The slab is Co36Si72, with its lowest 54 atoms held, in a cell of 1.12 nm² by 27.5 Å, with a dipole correction. Its k-mesh is 2×2 shifted for structures and 3×3 shifted for energies, which are extrapolated from a Gaussian smearing of 0.2 eV. Each energy had a search for lower electronic states. rev-vdW-DF2's also tested for a magnet, and the other methods have spin only where it found one. Free molecules and solids were relaxed in rev-vdW-DF2 too, in cells and meshes of their own, and each method has one cutoff for them and the slab. Atoms count as bonded within 1.22 times the sum of their covalent radii plus 0.1 Å, and hollows of different stacking aren't told apart. Wavenumbers are with the slab held still, so by the reduced mass the stretch of a bond to one of its atoms is too low, by up to about half where that atom is much the lighter.", "search": "The learned potential PET-MAD relaxed 112 starts, which were made by docking it at random sites. It then tried 96 changes to the lowest. Another learned potential relaxed 144 more starts. DFT relaxed 5 of the proposed structures.", "known_errors": ["Against 9 binding energies of H, O and small molecules on Ru, Rh and Ir, derived from measurements, the mean absolute error was 0.33 eV (29% of the mean size) in rev-vdW-DF2, 0.49 (43%) in r²SCAN+rVV10, 0.33 (29%) in optB88-vdW and 0.29 (25%) in RPBE. In rev-vdW-DF2, all of them were too strong. RPBE's error is mostly that of NH₃ and two alkanes, which it binds too weakly or not at all. In rev-vdW-DF2, 7 differences between them of over 0.2 eV (0.61 on average) were 25% off, and 100% had the right sign. So rev-vdW-DF2 missed our pass mark (0.2 eV and 25%, with differences under 50% off and 85% right in sign). Trends between faces are barely tested. No measured case had a halogen, a precursor or a large ligand, or was on Mo or a compound.", "A random 75 early fragments were searched again, about three times as hard and from another seed. In rev-vdW-DF2 that found a state over 0.1 eV lower (3% of a mean formation energy) in 6 of them, by at most 0.8 eV. The larger ones among them had had about 50 to 65 starts on PET-MAD, where later ones have 112."], "first_starts_that_became_something_else_on_PET-MAD": {"cyclo[C(CH2CH3)CH2CH2CCH]* + H*": 3, "cyclo[C(CH2CH3)CCHCH2CH2]* + H*": 1}, "formation_energy_eV": {"reaction": "7 CH4(g) → cyclo[C(CH2CH3)CH2CH2CHCH]* + 8.5 H2(g)", "rev-vdW-DF2": 5.43, "r²SCAN+rVV10": 6.12, "optB88-vdW": 5.34, "RPBE": 7.41, "range": "2.07 eV, 34% of their mean size (0.78 eV without RPBE)", "signs": "agree"}, "in_rev-vdW-DF2": {"bonded": "C to 1 Si", "bonds_to_the_slab_Å": {"C11–Si(s)": [1.98]}, "own_bonds_Å": {"C1–C5": 1.53, "C5–C8": 1.49, "C8–C9": 1.35, "C9–C11": 1.49, "C11–C13": 1.55, "C8–C16": 1.51, "C13–C16": 1.54}, "bader_charge_e": -0.47, "bader_charges_e": {"C1": 0.03, "C5": 0.05, "C8": -0.04, "C9": -0.06, "C11": -0.53, "C13": 0.04, "C16": 0.03}, "work_function_eV": {"clean": 5.15, "with_it": 4.59}, "largest_move_of_a_slab_atom_Å": 0.09, "poses_and_their_eV_above_it_on_the_structures_mesh": [["C to 1 Si", 0.0], ["C to 1 Si; C to 1 Co; C to 1 Co and 1 Si", 0.04], ["C to 1 Si; C to 1 Co; C to 1 Co and 1 Si", 0.1], ["C to 1 Si (×2); C to 1 Co", 0.1]], "structure_Å": "C1 0.00 0.00 3.72; H2 0.88 -0.40 4.25; H3 0.30 0.20 2.68; H4 -0.27 0.96 4.18; C5 -1.17 -0.98 3.78; H6 -2.05 -0.54 3.27; H7 -1.50 -1.11 4.82; C8 -0.91 -2.32 3.18; C9 0.22 -2.77 2.59; H10 1.13 -2.18 2.47; C11 0.08 -4.15 2.06; H12 0.96 -4.80 2.26; C13 -1.22 -4.66 2.73; H14 -1.83 -5.32 2.08; H15 -0.94 -5.26 3.62; C16 -1.98 -3.39 3.16; H17 -2.77 -3.12 2.43; H18 -2.48 -3.50 4.13; Si(s) 0.01 -4.18 0.09"}, "run_times": ["a search for a fragment's poses with the learned potential PET-MAD (126 atoms): 1,180 s on 16 vCPUs (AMD EPYC).", "relaxations with a learned potential, and not DFT (126 atoms): 29 s on one shared H100.", "rev-vdW-DF2 relaxation of a slab, 6 runs (108 to 126 atoms): 32 to 527 s each on 16 vCPUs (AMD EPYC, Intel Xeon).", "rev-vdW-DF2 single point on a slab, with a search for lower electronic states, 4 runs (108 to 126 atoms): 19 to 446 s each on 16 vCPUs (AMD EPYC).", "r²SCAN+rVV10 single point on a slab, with a search for lower electronic states, 2 runs (108 to 126 atoms): 115 to 220 s each on 16 vCPUs (AMD EPYC).", "optB88-vdW single point on a slab, with a search for lower electronic states, 2 runs (108 to 126 atoms): 45 to 53 s each on 16 vCPUs (AMD EPYC).", "RPBE single point on a slab, with a search for lower electronic states, 2 runs (108 to 126 atoms): 34 to 141 s each on 16 vCPUs (AMD EPYC, Intel Xeon).", "rev-vdW-DF2 force constants of an adsorbate by finite differences in the DFT code, 3 runs (126 atoms): 555 to 614 s each on 16 vCPUs (AMD EPYC)."]}